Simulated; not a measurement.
{"formula": "AsSO5", "space_group": "P-1", "property": "infrared spectrum", "method": {"name": "r²SCAN, from the harmonic vibrations at Γ and the Born charges", "program": "dft", "known_error": "In our tests of r²SCAN on 200 measured infrared and Raman lines of 41 crystals, half of the frequencies were within 1.6% and nine in ten within 7%, soft ones worst, but no intensity was compared with a measurement."}, "notes": ["By symmetry, the optical modes are 18Ag, seen in Raman spectra alone; and 21Au, seen in infrared spectra alone.", "Only a few kinds of bond are examined in naming a mode's motion, so it may also stretch others.", "The lines are at their harmonic, transverse frequencies, and a negative one is imaginary. Stability away from Γ wasn't calculated. Intensities are areas, averaged over directions and for a mole of the formula as it's written. A relative one has the largest as 100, and is null where symmetry forbids the line. Only the main shares of the kinetic energy are given.", "The remaining notes are on the crystal's structure and ground state.", "The gap in r²SCAN is typically 20 to 30% too narrow, by our tests."], "caution": "Some of these results are doubtful; see the notes after them.", "structure": {"cell": {"a": 5.069, "b": 5.497, "c": 6.893, "alpha": 107.24, "beta": 105.12, "gamma": 99.22}, "sites": [["As", "1a", 0, 0, 0], ["As", "1b", 0, 0, 0.5], ["S", "2i", 0.342, 0.665, 0.2579], ["O", "2i", 0.0966, 0.942, 0.7317], ["O", "2i", 0.1154, 0.6791, 0.3611], ["O", "2i", 0.3164, 0.389, 0.1416], ["O", "2i", 0.3223, 0.8189, 0.1153], ["O", "2i", 0.3799, 0.227, 0.5622]], "relaxed_in": "r²SCAN", "starting_structure": "a calculated one from the Alexandria database"}, "values": {"infrared_active_lines": 21, "strongest_line_cm-1": null, "as_calculated_for_the_unstable_structure": {"strongest_line_cm-1": 1115, "its_intensity_km_per_mol": 1796, "total_intensity_km_per_mol": 8321, "highest_polar_longitudinal_frequency_cm-1": 1256, "lines": [{"frequency_cm-1": -81, "symmetry": "Au", "relative_intensity": 43, "raman_active": false, "kinetic_energy": "As 58%, O 39%"}, {"frequency_cm-1": 67, "symmetry": "Ag", "relative_intensity": null, "raman_active": true, "kinetic_energy": "O 86%"}, {"frequency_cm-1": 81, "symmetry": "Au", "relative_intensity": 15, "raman_active": false, "kinetic_energy": "As 71%, O 28%"}, {"frequency_cm-1": 102, "symmetry": "Au", "relative_intensity": 28, "raman_active": false, "kinetic_energy": "As 72%, O 24%"}, {"frequency_cm-1": 111, "symmetry": "Au", "relative_intensity": 10, "raman_active": false, "kinetic_energy": "O 73%, As 24%", "motion": "turns SO₄ groups"}, {"frequency_cm-1": 132, "symmetry": "Ag", "relative_intensity": null, "raman_active": true, "kinetic_energy": "O 87%"}, {"frequency_cm-1": 154, "symmetry": "Au", "relative_intensity": 15, "raman_active": false, "kinetic_energy": "As 49%, O 45%"}, {"frequency_cm-1": 170, "symmetry": "Ag", "relative_intensity": null, "raman_active": true, "kinetic_energy": "O 81%, S 19%", "motion": "shifts SO₄ groups"}, {"frequency_cm-1": 172, "symmetry": "Au", "relative_intensity": 19, "raman_active": false, "kinetic_energy": "O 54%, As 43%"}, {"frequency_cm-1": 204, "symmetry": "Ag", "relative_intensity": null, "raman_active": true, "kinetic_energy": "O 80%, S 20%", "motion": "shifts SO₄ groups"}, {"frequency_cm-1": 223, "symmetry": "Au", "relative_intensity": 0, "raman_active": false, "kinetic_energy": "O 81%, As 19%", "motion": "turns SO₄ groups"}, {"frequency_cm-1": 243, "symmetry": "Ag", "relative_intensity": null, "raman_active": true, "kinetic_energy": "O 89%", "motion": "turns SO₄ groups"}, {"frequency_cm-1": 262, "symmetry": "Ag", "relative_intensity": null, "raman_active": true, "kinetic_energy": "O 91%", "motion": "turns SO₄ groups"}, {"frequency_cm-1": 275, "symmetry": "Au", "relative_intensity": 6, "raman_active": false, "kinetic_energy": "O 48%, As 48%"}, {"frequency_cm-1": 282, "symmetry": "Au", "relative_intensity": 6, "raman_active": false, "kinetic_energy": "O 64%, As 28%"}, {"frequency_cm-1": 309, "symmetry": "Au", "relative_intensity": 8, "raman_active": false, "kinetic_energy": "O 89%"}, {"frequency_cm-1": 310, "symmetry": "Ag", "relative_intensity": null, "raman_active": true, "kinetic_energy": "O 93%"}, {"frequency_cm-1": 331, "symmetry": "Au", "relative_intensity": 13, "raman_active": false, "kinetic_energy": "O 84%"}, {"frequency_cm-1": 344, "symmetry": "Ag", "relative_intensity": null, "raman_active": true, "kinetic_energy": "O 99%"}, {"frequency_cm-1": 429, "symmetry": "Ag", "relative_intensity": null, "raman_active": true, "kinetic_energy": "O 98%", "motion": "bends SO₄ groups"}, {"frequency_cm-1": 429, "symmetry": "Au", "relative_intensity": 2, "raman_active": false, "kinetic_energy": "O 93%", "motion": "bends SO₄ groups"}, {"frequency_cm-1": 478, "symmetry": "Au", "relative_intensity": 2, "raman_active": false, "kinetic_energy": "O 93%", "motion": "bends SO₄ groups"}, {"frequency_cm-1": 486, "symmetry": "Ag", "relative_intensity": null, "raman_active": true, "kinetic_energy": "O 98%", "motion": "bends SO₄ groups"}, {"frequency_cm-1": 573, "symmetry": "Au", "relative_intensity": 3, "raman_active": false, "kinetic_energy": "O 75%, S 24%", "motion": "bends SO₄ groups"}, {"frequency_cm-1": 588, "symmetry": "Ag", "relative_intensity": null, "raman_active": true, "kinetic_energy": "O 79%, S 21%", "motion": "bends SO₄ groups"}, {"frequency_cm-1": 594, "symmetry": "Au", "relative_intensity": 1, "raman_active": false, "kinetic_energy": "O 75%, S 22%", "motion": "bends SO₄ groups"}, {"frequency_cm-1": 601, "symmetry": "Ag", "relative_intensity": null, "raman_active": true, "kinetic_energy": "O 74%, S 26%", "motion": "bends SO₄ groups"}, {"frequency_cm-1": 622, "symmetry": "Ag", "relative_intensity": null, "raman_active": true, "kinetic_energy": "O 81%, S 19%", "motion": "bends SO₄ groups"}, {"frequency_cm-1": 624, "symmetry": "Au", "relative_intensity": 2, "raman_active": false, "kinetic_energy": "O 81%, S 16%", "motion": "bends SO₄ groups"}, {"frequency_cm-1": 714, "symmetry": "Ag", "relative_intensity": null, "raman_active": true, "kinetic_energy": "O 97%", "motion": "stretches As–O"}, {"frequency_cm-1": 759, "symmetry": "Au", "relative_intensity": 48, "raman_active": false, "kinetic_energy": "O 68%, As 32%", "motion": "stretches As–O"}, {"frequency_cm-1": 951, "symmetry": "Ag", "relative_intensity": null, "raman_active": true, "kinetic_energy": "O 58%, S 42%", "motion": "stretches S–O antisymmetrically"}, {"frequency_cm-1": 959, "symmetry": "Au", "relative_intensity": 17, "raman_active": false, "kinetic_energy": "O 91%", "motion": "stretches S–O"}, {"frequency_cm-1": 977, "symmetry": "Ag", "relative_intensity": null, "raman_active": true, "kinetic_energy": "O 92%", "motion": "stretches S–O"}, {"frequency_cm-1": 978, "symmetry": "Au", "relative_intensity": 72, "raman_active": false, "kinetic_energy": "O 53%, S 45%", "motion": "stretches S–O antisymmetrically"}, {"frequency_cm-1": 1038, "symmetry": "Au", "relative_intensity": 53, "raman_active": false, "kinetic_energy": "O 60%, S 38%", "motion": "stretches S–O antisymmetrically"}, {"frequency_cm-1": 1106, "symmetry": "Ag", "relative_intensity": null, "raman_active": true, "kinetic_energy": "O 60%, S 40%", "motion": "stretches S–O antisymmetrically"}, {"frequency_cm-1": 1115, "symmetry": "Au", "relative_intensity": 100, "raman_active": false, "kinetic_energy": "O 53%, S 46%", "motion": "stretches S–O antisymmetrically"}, {"frequency_cm-1": 1150, "symmetry": "Ag", "relative_intensity": null, "raman_active": true, "kinetic_energy": "O 57%, S 43%", "motion": "stretches S–O antisymmetrically"}]}}, "ground_state": {"method": "r²SCAN", "program": "dft", "energy_above_hull_meV_per_atom": 99, "magnetic_order": "none"}, "notes_on_the_results": {"notes": ["No line or strength counts as a value, since the structure is unstable.", "The Born charges, as means over directions and each element's atoms, are 5.37 for As, 4.35 for S and −1.95 for O. A line's dipole needn't follow from the mean Born charges, since their principal values run from 3.43 to 7.67 for As and from −4.20 to −0.82 for O.", "An imaginary frequency means that in r²SCAN the crystal would distort along that vibration. Moving the atoms along the vibration at 81i cm⁻¹ would lower the space group to P1."]}, "run_times": {"this_property": ["r²SCAN DFPT Γ-point phonons, permittivity and Born charges with their ground state (14 atoms, 96 k-points, further k-points of its own for the field's response): 45 s on 16 vCPUs (Intel Xeon)."]}}